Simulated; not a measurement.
{"formula": "KH2PO4", "space_group": "I-42d", "property": "spin–orbit splittings at the band edges", "method": {"name": "r²SCAN with spin–orbit coupling", "program": "dft", "known_error": "In our tests on 11 semiconductors with no atom heavier than tellurium, r²SCAN's split-off energies were typically 5% under the measured ones (in Carrier and Wei, arXiv:cond-mat/0403409), while its gaps are usually too narrow, and its spin splittings have had only one test against measurement (Sakano et al., arXiv:1205.3005)."}, "notes": ["The bands, and so the gap, were made self-consistent with spin–orbit coupling, with no atom moved.", "Coordinates of k are in the reciprocal axes of the conventional cell.", "The remaining notes are on the crystal's structure and ground state.", "A measured crystal that otherwise matches it is reported with a distortion to a lower symmetry, which the calculated one lacks.", "A real form can lie above another if it is made at high pressure or temperature. DFT can also misrank two forms, as r²SCAN puts rutile above anatase, and hcp Co above bcc.", "The gap in r²SCAN is typically 20 to 30% too narrow, by our tests."], "structure": {"cell": {"a": 7.399, "c": 6.93}, "sites": [["K", "4a", 0, 0, 0], ["H", "8d", 0.3543, 0.25, 0.125], ["P", "4b", 0, 0, 0.5], ["O", "16e", 0.0879, 0.6475, 0.8768]], "relaxed_in": "r²SCAN", "starting_structure": "a calculated one from the Materials Project"}, "values": {"r²SCAN_gap_without_the_coupling_eV": 6.45, "r²SCAN_gap_with_the_coupling_eV": 6.45, "valence_top_at": "near k = (0.33, 0.29, 0.01)", "conduction_bottom_at": "Γ", "valence_spin_splitting_meV": 12, "conduction_spin_splitting_meV": 0, "conduction_spin_splitting_coefficient_α_eV_Å": "under 0.05"}, "measured": ["Measured: band gap 6.95 eV (298 K).", "Measured: band gap 7.0 eV (298 K).", "Measured: band gap 7.6 eV (tetragonal paraelectric)."], "ground_state": {"method": "r²SCAN", "program": "dft", "energy_above_hull_meV_per_atom": 10, "magnetic_order": "none"}, "notes_on_the_results": {"notes": ["Without the coupling, neither edge is a threefold level that lies clear of the other bands, so no split-off energy is given.", "Spins at the valence edge: the band's two branches lie 12 meV apart. The edge is a valley away from the k-points at which time reversal makes them meet, so it has no linear coefficient. Of such points the band comes nearest to the edge at the zone-boundary point k = (0.5, 0.5, 0), 27 meV lower, near which its branches part by 2αk, with α of 0.21 eV Å along [1 1 0] and next to nothing across it.", "Spins at the conduction edge: the band's two branches lie within 1 meV of each other. Near Γ they have no splitting that is linear in k, or one with a coefficient under 0.05 eV Å.", "The remaining notes are on the crystal's structure and ground state.", "The crystal lies 10 meV per atom above another structure of this formula, a measured one (COD 1008175) in space group Fdd2."]}, "run_times": {"this_property": ["r²SCAN+SOC single point with band energies (16 atoms, 45 k-points, with a search for the band edges over many further k-points): 26 s on 16 vCPUs (AMD EPYC)."]}}